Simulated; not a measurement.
{"formula": "Rb3TiOF5", "space_group": "I4mm", "property": "relaxed structure and formation energy", "method": {"name": "r²SCAN", "program": "dft", "known_error": "On oxides and halides in our tests, it missed measured formation enthalpies by 0.07 eV per atom and volumes by 1% on average. Its competing phases and elements may have used any of our builds. Put on one zero, their energies agreed within 0.13 meV per atom in nine of ten, but about one magnetic run in fifty ended in another state."}, "notes": ["A learned potential took the relaxation's first steps, and DFT finished it. No distortion of lower symmetry was looked for, except any that an order of spins or orbitals brings, so the crystal may be unstable against one.", "The hull is built from a list of measured and predicted phases of these elements, in the same method. Most of those were relaxed by a learned potential and then loosely by DFT, which in a few left the potential's cell as it was.", "In our tests the cohesive energies of 22 transition metals missed by 0.4 eV per atom on average, and a compound carries its elements' errors in proportion.", "A label such as Rb1 counts that element's sites, in the structure's order.", "The formation energy is relative to bcc Rb, ω-Ti (lower in r²SCAN than its usual form), O₂ molecules and F₂ molecules.", "Our list of phases has no other structure of this formula, so none was compared.", "In a wide-gap oxide of Ti, V, Nb, Ta, Mo or W, the gap in r²SCAN is typically 0 to 15% below the measured edge of absorption, by our tests."], "values": {"formation_energy_eV_per_atom": -3.246, "energy_above_hull_meV_per_atom": 0, "cohesive_energy_eV_per_atom": 4.66, "band_gap_eV": 4.71, "gap_is_direct": true, "least_direct_gap_eV": 4.71, "density_g_per_cm3": 3.66, "volume_Å3_per_atom": 18.83, "magnetic_order": "none", "dimensions_of_bonding": 3, "is_polar": true, "nearest_neighbours_Å": {"Ti–O": 1.7, "Ti–F": 1.93, "Rb–F": 2.61}, "neighbours": {"Rb1": "5 F (1 at 2.61 and 4 at 2.62 Å) and 1 O at 2.76 Å [RbF₅O octahedron]", "Rb2": "10 F (4 at 3.09, 2 at 3.21 and 4 at 3.41 Å) and 2 O at 3.26 Å [distorted RbF₁₀O₂ cuboctahedron]", "Ti": "1 O at 1.70 Å and 5 F (4 at 1.93 and 1 at 2.10 Å) [TiOF₅ octahedron, uneven bonds, angles 83 to 97°]", "O": "1 Ti at 1.70 Å and 5 Rb (1 at 2.76 and 4 at 3.26 Å)", "F1": "1 Ti at 2.10 Å and 5 Rb (1 at 2.61 and 4 at 3.21 Å)", "F2": "1 Ti at 1.93 Å and 5 Rb (1 at 2.62, 2 at 3.09 and 2 at 3.41 Å)"}, "shortest_distances_of_other_pairs_Å": {"Rb–Rb": 3.88, "Rb–Ti": 3.93}, "lowest_mixture_of_other_formulas": [{"formula": "Rb2TiF6", "space_group": "P-3m1", "share_of_atoms": 0.485, "formation_energy_eV_per_atom": -3.539, "structure_is_by_analogy": true}, {"formula": "RbF", "space_group": "Fm-3m", "share_of_atoms": 0.354, "formation_energy_eV_per_atom": -2.87, "structure_is_from": "the Materials Project"}, {"formula": "Rb2Ti6O13", "space_group": "C2/m", "share_of_atoms": 0.162, "formation_energy_eV_per_atom": -3.185, "structure_is_from": "the Materials Project"}], "energy_above_that_mixture_meV_per_atom": -1}, "structure": {"cell": {"a": 6.41, "c": 9.167}, "sites": [["Rb", "2a", 0, 0, 0], ["Rb", "4b", 0, 0.5, 0.2382], ["Ti", "2a", 0, 0, 0.4863], ["O", "2a", 0, 0, 0.3007], ["F", "2a", 0, 0, 0.7152], ["F", "8c", 0.2114, 0.2114, 0.5128]], "relaxed_in": "r²SCAN", "before_relaxation": {"source": "a calculated one from the Open Quantum Materials Database", "space_group": "I4mm", "cell": {"a": 6.294, "c": 8.98}, "sites": [["Rb", "2a", 0, 0, 0], ["Rb", "4b", 0, 0.5, 0.2421], ["Ti", "2a", 0, 0, 0.4878], ["O", "2a", 0, 0, 0.2937], ["F", "2a", 0, 0, 0.7188], ["F", "8c", 0.2154, 0.2154, 0.5147]]}}, "notes_on_the_results": {"notes": ["The relaxed crystal is itself among the listed phases, one from OQMD.", "No moments survive from a start with parallel spins.", "The band gap is direct, at Γ. The conduction bands are as low at the zone-boundary point k = (0, 0, 1), to within 0.01 eV. Here k is in the reciprocal axes of the conventional cell."]}, "run_times": {"relaxation_and_ground_state": ["The learned potential PET-MAD, first guess at the structure, which DFT may not use (10 atoms): 19 s on 4 vCPUs (Intel Xeon).", "r²SCAN single point, 2 runs (10 atoms): 6 s (200 k-points) and 7 s (75 k-points, spin-polarised) on 4 vCPUs (AMD EPYC).", "r²SCAN relaxation (10 atoms, 75 k-points, 6 steps): 8 s on 4 vCPUs (AMD EPYC).", "r²SCAN single point with band energies, 2 runs (10 atoms, 75 k-points): 9 s (bands at 12 k-points) and 10 s (bands at 59 k-points) on 4 vCPUs (AMD EPYC).", "Together these used 3.9 vCPU-minutes."]}}